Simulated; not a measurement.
{"step": "Ru(CF3C(O)CC(CF3)O)* → Ru* + CF3C(O)CC(CF3)O*", "face": "Ru(0001)", "about": "Part of a network of reactions for the thermal atomic layer deposition of Ru on itself. The slab was cut from the crystal at rev-vdW-DF2's lattice (a = 2.711, c = 4.276 Å), and is 6.4 Å thick, with its lowest 50% of atoms held. In rev-vdW-DF2's tests of this slab with Cl, CO and an adatom, a finer k-mesh than the energies' moved an energy of adsorption by up to 0.01 eV (0.5%), a wider cell (where the site was the same) by 0.01 eV (0.6%), and more held layers by 0.07 eV (3.3%), where the percentages are of those energies' mean size.", "method": "Plane-wave PAW DFT in our DFT code. rev-vdW-DF2 made the structures and vibrations, from starts that learned potentials proposed, and r²SCAN+rVV10, optB88-vdW and RPBE are single points on those structures. optB88-vdW is close kin to rev-vdW-DF2, so their agreement shows little, and RPBE has no dispersion, so it binds large fragments too weakly. A star marks what is adsorbed. Each fragment is alone in its cell on a clean face, where a film that grows is crowded and rough. Energies are electronic, with no zero-point energy unless they say so. The slab is Ru100, with its lowest 50 atoms held, in a cell of 1.59 nm² by 25 Å, with a dipole correction. Its k-mesh is 2×2 shifted for structures and 3×3 shifted for energies, which are extrapolated from a Gaussian smearing of 0.2 eV. Each energy had a search for lower electronic states. rev-vdW-DF2's also tested for a magnet, and the other methods have spin only where it found one. Wavenumbers are with the slab held still, so by the reduced mass the stretch of a bond to one of its atoms is too low, by up to about half where that atom is much the lighter. Reactants and products are each at their lowest found, and apart, from runs that aren't among those timed here. Atoms count as bonded within 1.22 times the sum of their covalent radii plus 0.1 Å, and hollows of different stacking aren't told apart.", "search": "The learned potential PET-MAD began 32 scans, and refined the lowest, which it also tried at 24 other places. Another learned potential climbed from 32 copies of the lowest tops. DFT tried 4 of the lowest paths, and a lower one may exist. Moves between sites and conformers are taken to be faster than the step. One calculator jumped between all these structures, which is the likely cause of any warning on its trajectory's energy.", "known_errors": ["Against 15 barriers of small molecules on Ru, Rh, Ir and NiAl, derived from measurements (three are those of functionals that match molecular beams, one of them RPBE), the mean absolute error was 0.41 eV (46% of the mean size) in rev-vdW-DF2, 0.50 (55%) in r²SCAN+rVV10, 0.35 (39%) in optB88-vdW and 0.16 (18%) in RPBE. On average rev-vdW-DF2 put the 7 from the gas 0.56 eV (77%) too low, the 5 splittings on the surface 0.29 eV (31%) too low and the 3 recombinations 0.28 eV (22%) too high. In rev-vdW-DF2, 29 differences between them of over 0.2 eV (0.87 on average) were 58% off, and 86% had the right sign. So rev-vdW-DF2 missed our pass mark (0.2 eV and 25%, with differences under 50% off and 85% right in sign). RPBE met it. Trends between faces are barely tested. No measured case had a halogen, a precursor or a large ligand, or was on Mo or a silicide.", "In all 26 whole reactions that were checked against tabulated enthalpies (of metal halides, carbonyls and RuO₄), all four methods put the way from the gaseous precursor to the film too far uphill, by a mean 1.6 to 1.9 eV a molecule (47% to 57% of the mean size). Their spread doesn't show this error, and how it's shared among the steps is unknown.", "A random 162 steps were searched again on PET-MAD alone, about three times as hard and from another seed. In rev-vdW-DF2 its top was over 0.1 eV lower (about 14% of a typical barrier) in 24, and that much higher in 11. Only 10 of the lower ones were converged saddles that lead to the products, and those were at most 0.5 eV lower.", "As a test of the program alone, VASP made r²SCAN+rVV10 single points on the same structures for 1099 steps of smaller fragments without spin. Its barriers differed from our DFT code's by a mean 0.004 eV (0.6% of their mean size), and by at most 0.03."], "outcome": "The top is a saddle that was converged on DFT's forces, with a negative curvature along its mode. DFT relaxations from its two sides gave the structures before and after it. Those could stop at 0.05 eV/Å, so either may be a shelf and no true minimum.", "top_above_the_reactants_eV": {"rev-vdW-DF2": 0.59, "r²SCAN+rVV10": 0.69, "optB88-vdW": 0.54, "RPBE": 0.38, "range": "0.31 eV, 56% of their mean size (0.15 eV without RPBE)"}, "reaction_energy_eV": {"rev-vdW-DF2": 0.1, "r²SCAN+rVV10": 0.18, "optB88-vdW": 0.11, "RPBE": -0.02, "range": "0.20 eV, 195% of their mean size (0.08 eV without RPBE)", "signs": "too near zero to tell"}, "rates": {"about": "By transition-state theory, at kT/h over the highest in free energy of the top and the two sides, with no tunnelling, diffusion or count of equivalent paths. Where two fragments meet, a constant is per site, and is to be multiplied by both coverages. The adsorbate's atoms vibrate harmonically on a rigid slab, with imaginary modes and those under 50 cm⁻¹ raised to that, which understates the entropy of what is loosely bound.", "°C": [200, 300, 400], "forward": {"rev-vdW-DF2_zero_point_change_to_the_top_eV": 0.01, "rev-vdW-DF2_prefactor_over_the_top_at_300_°C_per_s": "1.5e+13", "log10_rate_constant_per_s": {"rev-vdW-DF2": [6.8, 7.9, 8.7], "r²SCAN+rVV10": [5.7, 7.0, 8.0], "optB88-vdW": [7.3, 8.3, 9.1], "RPBE": [9.0, 9.8, 10.3], "range": [3.3, 2.8, 2.3], "range_without_RPBE": [1.6, 1.3, 1.1]}}, "backward": {"rev-vdW-DF2_zero_point_change_to_the_top_eV": 0.01, "rev-vdW-DF2_prefactor_over_the_top_at_300_°C_per_s": "3.6e+12", "log10_rate_constant_per_s": {"rev-vdW-DF2": [7.3, 8.2, 8.9], "r²SCAN+rVV10": [7.1, 8.0, 8.7], "optB88-vdW": [7.8, 8.7, 9.2], "RPBE": [8.2, 9.0, 9.5], "range": [1.1, 1.0, 0.8], "range_without_RPBE": [0.7, 0.7, 0.5]}}}, "in_rev-vdW-DF2": {"apart": {"Ru(CF3C(O)CC(CF3)O)*": "Ru to 4 Ru; C to 1 Ru (×2); C to 3 Ru; O to 1 Ru", "Ru*": "Ru to 3 Ru", "CF3C(O)CC(CF3)O*": "O to 2 Ru (×2); C to 1 Ru (×2); C to 2 Ru"}, "along_the_path": {"before": {"eV_against_the_top_on_the_structures_mesh": -0.29, "parting_Ru1–O2_Å": 2.12, "bonded": "Ru to 3 Ru; O to 1 Ru (×2); C to 1 Ru; C to 2 Ru"}, "top": {"eV_against_the_top_on_the_structures_mesh": 0.0, "parting_Ru1–O2_Å": 2.84, "bonded": "Ru to 3 Ru; O to 1 Ru (×2); C to 1 Ru; C to 2 Ru"}, "after": {"eV_against_the_top_on_the_structures_mesh": 0.0, "parting_Ru1–O2_Å": 2.95, "bonded": "Ru to 3 Ru; O to 2 Ru; C to 1 Ru; C to 2 Ru; O to 1 Ru"}}, "at_the_top": {"bonds_to_the_slab_Å": {"Ru1–Ru(s)": [2.34, 2.35, 2.5], "O2–Ru(s)": [2.11], "C3–Ru(s)": [2.21], "C4–Ru(s)": [2.12, 2.17], "O6–Ru(s)": [2.1]}, "own_bonds_Å": {"O2–C3": 1.37, "C3–C4": 1.42, "C4–C5": 1.42, "C5–O6": 1.28, "C5–C7": 1.54, "C7–F8": 1.35, "C7–F9": 1.35, "C7–F10": 1.35, "C3–C11": 1.53, "C11–F12": 1.36, "C11–F13": 1.36, "C11–F14": 1.35}, "bader_charge_e": -1.22, "bader_charges_e": {"Ru1": 0.07, "O2": -0.99, "C3": 0.49, "C4": -0.29, "C5": 0.8, "O6": -1.06, "C7": 1.77, "F8": -0.62, "F9": -0.61, "F10": -0.63, "C11": 1.75, "F12": -0.64, "F13": -0.61, "F14": -0.63}, "work_function_eV": {"clean": 5.29, "with_it": 5.4}, "d_band_centre_of_the_bonded_atoms_when_clean_eV": -1.46, "largest_move_of_a_slab_atom_Å": 0.18, "wavenumbers_cm-1": "19 26 36 54 61 76 79 102 115 132 154 165 185 213 229 264 281 343 423 451 462 477 488 504 551 576 603 643 672 687 739 818 1025 1055 1080 1086 1110 1115 1180 1238 1345 1445", "structure_Å": "Ru1 0.00 0.00 1.73; O2 -0.38 2.82 1.85; C3 0.79 3.49 2.11; C4 2.08 3.00 1.76; C5 3.29 3.14 2.48; O6 4.30 3.82 2.08; C7 3.49 2.41 3.81; F8 4.57 1.60 3.75; F9 3.69 3.29 4.82; F10 2.42 1.65 4.13; C11 0.61 4.49 3.25; F12 -0.43 5.33 3.02; F13 0.35 3.84 4.41; F14 1.71 5.24 3.45; Ru(s) -1.48 -0.69 0.05; Ru(s) -0.05 1.82 0.03; Ru(s) 1.50 -0.71 0.07; Ru(s) 1.41 4.11 0.07; Ru(s) 2.71 1.74 0.11; Ru(s) 4.14 4.10 0.00"}}, "notes": ["Whatever has over nine atoms other than H is in a wider cell than the rest. Each energy is taken against its own cell's clean slab."], "doubts": ["Some of these results are doubtful; see the notes after them."], "notes_on_the_results": {"doubts": ["On a rigid slab the saddle has no imaginary mode, so its lowest one is left out of the rates."]}, "run_times": ["a search for a fragment's poses with the learned potential PET-MAD (114 atoms): 1,119 s on 16 vCPUs (AMD EPYC).", "a search for a step's saddles with the learned potential PET-MAD (114 atoms): 1,610 s on 16 vCPUs (AMD EPYC).", "rev-vdW-DF2 search for a saddle and its ends in our DFT code, with the learned potential PET-MAD choosing the steps, 2 runs (114 atoms): 1,960 to 1,996 s each on 16 vCPUs (AMD EPYC, Intel Xeon).", "rev-vdW-DF2 relaxation of a slab in our DFT code (100 atoms): 82 s on 16 vCPUs (AMD EPYC).", "rev-vdW-DF2 single point on a slab in our DFT code, with a search for lower electronic states, 2 runs (100 atoms): 47 to 779 s each on 16 vCPUs (AMD EPYC).", "r²SCAN+rVV10 single point on a slab in our DFT code, with a search for lower electronic states, 2 runs (100 to 114 atoms): 266 to 483 s each on 16 vCPUs (AMD EPYC).", "optB88-vdW single point on a slab in our DFT code, with a search for lower electronic states, 2 runs (100 to 114 atoms): 78 to 243 s each on 16 vCPUs (AMD EPYC).", "RPBE single point on a slab in our DFT code, with a search for lower electronic states, 2 runs (100 to 114 atoms): 54 to 119 s each on 16 vCPUs (AMD EPYC).", "searches for saddles and their ends with a learned potential, and not DFT (114 atoms): 32 s on one shared H100.", "a run of our DFT code that needed more memory (114 atoms): 1,020 s on 16 vCPUs (AMD EPYC).", "rev-vdW-DF2 single point on a slab in our DFT code, with a search for lower electronic states (114 atoms): 989 s on 32 vCPUs (Intel Xeon).", "rev-vdW-DF2 force constants of an adsorbate by finite differences in our DFT code, 3 runs (114 atoms): 1,300 to 1,394 s each on 16 vCPUs (AMD EPYC, Intel Xeon)."]}